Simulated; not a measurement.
{"formula": "BaAu2SiSeS3", "space_group": "P1", "property": "refractive index and optical absorption", "method": {"name": "r²SCAN+rVV10 by independent particles, moved to HSE06's gap, without excitons, local fields, phonons or spin–orbit coupling", "program": "dft", "known_error": "In our tests on 54 crystals with direct gaps over 1.2 eV, it missed the refractive index measured below the gap by 3% on average, while Abbe numbers were about a quarter too high, and absorption near the edge was often only half the measured."}, "notes": ["If p, d or f levels of Au form a band edge, spin–orbit coupling mixes them, which can brighten a weak or forbidden transition, though not one that parity forbids, and can shrink the spread between polarisations.", "The onsets share the error of HSE06's gap. In our tests on 150 semiconductors to which it gave 1 to 4 eV, HSE06 missed the measured gap by 0.3 eV on average, and was up to about 1 eV too narrow in ionic ones.", "Coordinates of k are in the reciprocal axes of the conventional cell."], "caution": "Some of these results are doubtful; see the notes after them.", "values": {"refractive_index_at_long_wavelengths": 2.52, "electronic_permittivity": 6.37, "refractive_index_at_589_nm": 2.72, "refractive_index_at_589_nm_by_polarisation": {"at 33° from b": 2.67, "at 55° from c": 2.71, "at 21° from a": 2.78}, "birefringence_at_long_wavelengths": 0.138, "birefringence_at_589_nm": 0.113, "abbe_number": null, "onset_of_direct_absorption_at_1_per_μm_eV": 2.72, "onset_above_band_gap_eV": 1.11, "onset_of_direct_absorption_at_10_per_μm_eV": 3.25, "direct_absorption_at_589_nm_per_μm": 0.36, "efficiency_of_an_ideal_solar_cell_0.5_μm_thick_by_direct_absorption_percent": 9.1}, "structure": {"cell": {"a": 6.352, "b": 6.367, "c": 6.447, "alpha": 77.94, "beta": 60.27, "gamma": 61.08}, "sites": [["Ba", "1a", 0, 0, 0], ["Au", "1a", 0.4895, 0.3261, 0.6818], ["Au", "1a", 0.5009, 0.692, 0.3294], ["Si", "1a", 0.9874, 0.5014, 0.5129], ["Se", "1a", 0.3658, 0.4876, 0.1703], ["S", "1a", 0.0194, 0.5103, 0.827], ["S", "1a", 0.6451, 0.8274, 0.5206], ["S", "1a", 0.9611, 0.1812, 0.5011]], "relaxed_in": "r²SCAN+rVV10", "starting_structure": "a calculated one from the Open Quantum Materials Database"}, "ground_state": {"method": "r²SCAN+rVV10", "program": "dft", "energy_above_hull_meV_per_atom": 68, "magnetic_order": "none"}, "notes_on_the_results": {"notes": ["Every transition is moved up by 0.48 eV, which makes the least direct gap 2.00 eV, as in HSE06. The band gap in HSE06 is 1.61 eV, and without phonons nothing is absorbed between the two.", "The transition across r²SCAN+rVV10's least direct gap, at the zone-boundary point k = (0, 0.5, −0.5), is weak: its Kane energy 2|p|²/m is 0.39 eV, as a mean over polarisations. The first transition at that point whose mean Kane energy is 1 eV or more lies 1.00 eV higher.", "Direct absorption that is under 1 per μm, but can still matter in a thick piece, begins at the least direct gap of 2.00 eV.", "Some polarisation reaches 1 per μm at 2.08 eV, and at 2.98 eV all of them do, a spread of 0.90 eV. The first polarisation lies at 48° from c and the last at 56° from b, 83° apart.", "Up to 9 eV, the mean ε₂, smoothed, has peaks of 9.3 at 5.1 eV and 8.2 at 6.3 eV.", "Light of 589 nm lies above the direct gap, so the index there is the real part of a complex one, which we haven't tested and which can change fast with the wavelength. The mean index rises by 0.1578 from 656 to 486 nm, for an Abbe number of 10.9, which doesn't count, since the crystal absorbs at or near those wavelengths.", "Sunlight (AM1.5G) offers 25.0 mA/cm² above the band gap of 1.61 eV, of which a film 500 nm thick on a mirror, with no reflection at its front, absorbs 7.7 by direct transitions. With only the radiative loss of a perfect absorber with that gap, a film's efficiency would be 9.1%. With so indirect a gap a real film also absorbs with a phonon's help, as silicon does, and could be far more efficient.", "Spin–orbit coupling, which is left out, narrows the least direct gap by 0.05 eV, and may move the onsets by as much.", "The remaining notes are on the crystal's structure and ground state.", "At its size, the gap in r²SCAN+rVV10 is typically 20 to 40% too narrow, by our tests, and can be under half the real one."]}, "run_times": {"this_property": ["HSE06 single point with band energies (8 atoms, 5×5×5 k-mesh, bands at 1 k-point): 58 s on 16 vCPUs (AMD EPYC).", "r²SCAN+rVV10 single point with independent-particle optics, 2 runs (8 atoms, 120 k-points): 47 s (1 k-point for the optics, 20 empty bands) and 6.3 min (42 empty bands) on 4 vCPUs (AMD EPYC).", "Together these used 44 vCPU-minutes."]}}